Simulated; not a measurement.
{"formula": "KSbClF3", "space_group": "Pbca", "property": "refractive index and optical absorption", "method": {"name": "r²SCAN by independent particles, moved to HSE06's gap, without excitons, local fields, phonons or spin–orbit coupling", "program": "dft", "known_error": "In our tests on 54 crystals with direct gaps over 1.2 eV, it missed the refractive index measured below the gap by 3% on average, while Abbe numbers were about a quarter too high, and absorption near the edge was often only half the measured."}, "notes": ["The onsets rest on HSE06's gap, which is too narrow in such halides, and leave out excitons, which lower a real edge and so take back part of that error. In our tests on five, that gap lay from 1.5 eV under the measured edge of absorption to 0.3 above it.", "Coordinates of k are in the reciprocal axes of the conventional cell.", "The remaining notes are on the crystal's structure and ground state.", "The gap of a halide in r²SCAN is typically 25 to 35% too narrow, by our tests.", "With spin–orbit coupling a gap in r²SCAN is usually too narrow, so it needn't be nearer the real one than the gap without."], "caution": "Some of these results are doubtful; see the notes after them.", "values": {"refractive_index_at_long_wavelengths": 1.69, "electronic_permittivity": 2.86, "refractive_index_at_589_nm": 1.72, "refractive_index_at_589_nm_by_polarisation": {"along a": 1.74, "along b": 1.74, "along c": 1.69}, "birefringence_at_long_wavelengths": 0.047, "birefringence_at_589_nm": 0.055, "abbe_number": 30, "onset_of_direct_absorption_at_1_per_μm_eV": 5.86, "onset_above_band_gap_eV": 0.03, "onset_of_direct_absorption_at_10_per_μm_eV": 5.88, "direct_absorption_at_589_nm_per_μm": 0, "efficiency_of_an_ideal_solar_cell_0.5_μm_thick_by_direct_absorption_percent": 0.0}, "structure": {"cell": {"a": 7.997, "b": 8.076, "c": 14.715}, "sites": [["K", "8c", 0.1814, 0.1964, 0.059], ["Sb", "8c", 0.1287, 0.0036, 0.3246], ["Cl", "8c", 0.0165, 0.1304, 0.8554], ["F", "8c", 0.1096, 0.7332, 0.8535], ["F", "8c", 0.1131, 0.4972, 0.1505], ["F", "8c", 0.1629, 0.0342, 0.4553]], "relaxed_in": "r²SCAN", "starting_structure": "a calculated one from the Materials Project"}, "ground_state": {"method": "r²SCAN", "program": "dft", "energy_above_hull_meV_per_atom": 0, "magnetic_order": "none"}, "notes_on_the_results": {"notes": ["Every transition is moved up by 0.73 eV, which makes the least direct gap 5.86 eV, as in HSE06. The band gap in HSE06 is 5.83 eV, and without phonons nothing is absorbed between the two.", "The transition across r²SCAN's least direct gap, at a point near k = (0.37, 0.27, 0), is allowed: its Kane energy 2|p|²/m is 1.22 eV, as a mean over polarisations (2.3 along a, 1.2 along b and 0.16 along c). That is summed over the 4 transitions within about 0.03 eV of the lowest. Another strong transition lies only 0.09 eV higher, and isn't counted.", "Up to 13 eV, the mean ε₂, smoothed by 0.1 eV, has 6 peaks, of which the lowest in energy and the most prominent are 5.1 at 6.1 eV, 4.7 at 7.0 eV, 2.3 at 9.5 eV and 2.6 at 10.7 eV.", "Spin–orbit coupling, which is left out, narrows the least direct gap by 0.10 eV, and may move the onsets by as much.", "The remaining notes are on the crystal's structure and ground state.", "The ground state's band edges weren't searched for again with spin–orbit coupling, so its gap with that may be too wide."]}, "run_times": {"this_property": ["HSE06 single point with band energies (48 atoms, 8 k-points, bands at 6 k-points): 55 s on 32 vCPUs (AMD EPYC).", "r²SCAN single point with independent-particle optics (48 atoms, 18 k-points, 390 bands, k·p interpolation between the k-points): 2.2 min on 16 vCPUs (Intel Xeon).", "r²SCAN single point with independent-particle optics (48 atoms, 18 k-points, 1 k-point for the optics, 107 empty bands): 29 s on 16 vCPUs (AMD EPYC).", "Together these used 72 vCPU-minutes."]}}